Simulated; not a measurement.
{"material": "amorphous SiO₂/largely crystalline HfO₂ with an oxide layer of 50% Sc and 50% Te", "family": "dipole layers between amorphous silica and largely crystalline hafnia", "design": {"dopant": "Sc", "codopant": "Te", "share": 50}, "added_cations_1e14_per_cm2": {"Sc": 3.63, "Te": 3.63}, "method": "Learned potentials made this structure. NEP89 quenched the two films, and PET-MAD relaxed them, and then, with every mass set to 25 u, melted the middle of the stack at 5000 K, held it at 3200 K for 4.5 ps, cooled it to 1400 K in 9 ps and then to 100 K, and relaxed it. r²SCAN at 500 eV (PAW, Γ point, dipole correction) then relaxed it for up to 12 steps, towards 0.12 eV/Å. Atoms tagged 0 stayed where the potentials put them, and those tagged 2 moved as one body. The undoped stacks' and crystalline oxides' values were calculated beforehand in the DFT code, with the same PAW files. A threshold shift is the vacuum step of a blank, which is the same stack with a layer of HfO₂, less this stack's.", "check_against_measurements": "This method missed its check: for six elements, differences between mean shifts were 0.32 V off, where 0.25 was allowed and predicting no change gives 0.44. That supports a large change's direction, and not its size. The other quantities are unchecked. Measured with Sc alone, in other stacks: −0.05 V for a whole film of its oxide, with fixed charge taken out (Adachi et al., ECS Transactions 11(4), 157, 2007). No measured shift was compared for Te.", "limits": "There is no silicon channel, gate metal or fixed charge, and the layer was put at the interface by hand. The potentials have no explicit long-range electrostatics. PET-MAD's energies favour large dipoles more than r²SCAN's do, so it probably exaggerates differences between layers. The slab's free faces can set its gap. The melt's height is fixed by an assumed volume for each oxide, which the added thickness mostly repeats.", "note": "This is one small glass. Its step scatters from glass to glass by 0.6 to 1.2 V, depending on the layer, so only the mean of many is a prediction. A state's shares are as the DFT code divides it among the atoms, and another division would give other shares.", "zero_of_the_shifts": "The blank only adds HfO₂ to HfO₂, which should shift nothing, yet its vacuum step lies 0.26 ± 0.05 V from that of the stack with no layer, for an unknown cause. So the zero of these shifts is unsure by about that much, and those from the blank were mostly more negative than the measured ones.", "threshold_shift_of_all_cells_V": {"mean": -0.511, "standard_error": 0.065, "cells": 126, "mean_from_the_stack_with_no_layer": -0.248}, "r2SCAN": {"vacuum_step_hafnia_less_silica_eV": -0.808, "slab_gap_eV": 3.805, "highest_filled_state_shares": {"Si": 0.01, "O": 0.72, "Hf": 0.03, "Sc": 0.02, "Te": 0.23}, "lowest_empty_state_shares": {"Si": 0.01, "O": 0.41, "Hf": 0.03, "Sc": 0.09, "Te": 0.46}, "threshold_shift_V": -1.124, "largest_force_left_eV_per_angstrom": 0.119, "dopants": {"Sc": {"effective_coordination_number": 5.41, "oxygen_bond_angstrom": 2.099, "share_of_its_oxygens_on_Si": 0.0, "share_of_its_oxygens_on_Hf": 0.81}, "Te": {"effective_coordination_number": 3.26, "oxygen_bond_angstrom": 1.899, "share_of_its_oxygens_on_Si": 0.08, "share_of_its_oxygens_on_Hf": 0.62}}, "Si_O_Si_bridges": 47, "oxygens_on_one_Si": 2, "O_O_bonds": 0}, "structure_from_the_learned_potentials": {"cell_angstrom": [10.5, 10.5, 30.0], "elements": "Si O O O O Si Si O O O Si O Si O O Si Si O Si Si O O O O O O O Si O O Si O O O O O O O Si O Si Si O O Si O Si O O O O Si O O O O Si O O O Si O O Si O O Si O O Si Si Si O Hf Hf O O O O O O O O Hf O Hf O O O O O Hf O Hf O Hf O O O O O Hf Hf O O Hf Hf O O O O O Hf Hf O O O O Hf Hf O O O O Hf Hf O O O O Hf Hf O O Hf Hf O Hf Hf O O O Hf O Sc Sc Te O Sc O O O O Te Te O O O O O O O O Sc Te O", "tags": "0000010110110111001010101011001011000011011001010110110111100001101001002212221211111122212121211221211122121112221111221221121112222221122122111111111111111111111111", "positions_angstrom": [[2.89, 8.423, 6.072], [7.888, 6.806, 6.421], [8.286, 2.009, 7.399], [9.665, 8.575, 5.924], [4.387, 8.602, 5.497], [9.084, 2.661, 11.62], [6.776, 9.222, 8.954], [4.211, 3.606, 9.887], [0.989, 4.901, 13.459], [8.072, 8.752, 8.09], [0.892, 8.663, 11.376], [10.293, 5.235, 11.09], [1.938, 3.24, 7.14], [7.278, 0.081, 9.714], [9.087, 6.202, 13.187], [8.945, 5.138, 10.133], [1.843, 8.073, 8.614], [3.144, 2.26, 6.66], [8.562, 7.179, 11.996], [1.388, 6.0, 6.614], [5.96, 2.063, 10.835], [4.971, 0.527, 5.907], [1.844, 8.412, 12.662], [1.742, 9.541, 5.715], [8.528, 3.578, 10.383], [8.966, 5.626, 8.609], [7.97, 6.245, 10.814], [10.075, 4.995, 12.723], [0.643, 9.047, 8.072], [0.4, 2.81, 6.835], [0.715, 1.128, 10.267], [2.182, 4.626, 6.377], [4.547, 8.175, 12.316], [9.228, 3.608, 12.932], [7.006, 9.18, 5.662], [5.868, 2.868, 6.352], [1.496, 6.551, 8.146], [10.315, 5.756, 6.317], [3.217, 7.595, 13.057], [6.142, 8.326, 10.156], [8.16, 8.385, 6.496], [6.882, 0.788, 11.119], [8.175, 1.362, 11.898], [10.125, 0.452, 6.445], [8.85, 5.644, 6.985], [2.29, 1.549, 10.197], [0.329, 9.528, 6.535], [1.841, 8.044, 10.202], [4.987, 1.571, 8.411], [0.073, 2.163, 11.321], [3.153, 6.056, 12.591], [9.874, 1.693, 7.416], [0.624, 10.182, 10.947], [6.086, 10.232, 12.03], [2.157, 7.042, 5.637], [7.281, 8.018, 12.518], [5.969, 8.636, 11.756], [2.326, 3.818, 11.539], [9.87, 8.077, 11.576], [5.635, 9.435, 7.827], [4.702, 1.822, 6.818], [6.578, 3.609, 8.713], [3.113, 8.473, 7.69], [2.526, 4.61, 12.94], [5.012, 5.481, 16.068], [1.97, 3.516, 8.724], [2.686, 3.146, 10.126], [10.328, 1.296, 8.901], [8.047, 4.34, 6.521], [5.462, 2.718, 9.463], [7.188, 3.207, 7.243], [5.518, 9.542, 6.214], [3.542, 2.286, 22.675], [0.041, 0.816, 24.068], [1.801, 7.701, 19.155], [7.037, 2.286, 22.68], [5.286, 4.774, 24.445], [5.292, 7.215, 24.496], [5.308, 8.969, 20.892], [5.293, 10.023, 24.441], [6.991, 8.817, 18.904], [8.696, 6.238, 20.253], [0.022, 8.991, 18.814], [3.657, 10.335, 20.376], [7.171, 1.238, 18.778], [10.489, 5.134, 20.34], [0.038, 4.814, 22.488], [0.036, 7.537, 22.683], [0.046, 10.065, 22.484], [1.988, 0.978, 20.299], [1.794, 10.02, 24.439], [3.735, 3.724, 16.084], [3.538, 4.815, 22.49], [3.522, 5.024, 20.331], [0.039, 2.289, 22.682], [6.973, 5.126, 20.402], [1.768, 6.188, 20.582], [3.539, 7.535, 22.685], [8.787, 4.774, 24.444], [10.49, 3.695, 18.905], [7.043, 7.533, 22.677], [1.694, 2.518, 19.023], [8.569, 7.506, 18.56], [1.767, 3.669, 20.765], [1.793, 1.962, 24.492], [3.542, 0.816, 24.066], [5.499, 2.466, 18.963], [8.785, 7.218, 24.503], [4.107, 0.979, 18.355], [2.463, 5.45, 16.258], [8.775, 3.712, 20.853], [3.545, 10.06, 22.485], [7.04, 6.067, 24.072], [8.788, 3.404, 22.97], [5.356, 3.666, 20.684], [8.864, 8.918, 16.846], [1.742, 8.956, 20.836], [0.14, 6.434, 18.644], [7.038, 0.818, 24.071], [8.789, 8.654, 22.968], [7.261, 3.825, 18.79], [1.787, 4.77, 24.444], [8.793, 10.026, 24.436], [3.554, 8.949, 18.912], [8.821, 2.386, 19.252], [1.788, 8.651, 22.968], [1.833, 7.73, 17.078], [5.324, 0.979, 20.508], [3.527, 6.401, 18.778], [5.287, 1.967, 24.498], [5.288, 3.406, 22.97], [5.292, 8.652, 22.969], [1.783, 7.212, 24.498], [7.04, 10.063, 22.487], [0.034, 6.066, 24.073], [7.087, 10.259, 20.349], [5.505, 3.248, 17.038], [1.79, 3.404, 22.968], [3.536, 6.065, 24.075], [8.819, 8.984, 20.83], [8.787, 1.966, 24.497], [7.04, 4.811, 22.489], [10.492, 10.233, 20.433], [8.541, 6.216, 17.017], [0.294, 6.049, 16.613], [5.214, 7.671, 19.356], [3.585, 6.994, 16.464], [6.606, 6.315, 18.618], [6.787, 5.035, 17.1], [3.321, 3.848, 14.105], [10.459, 10.112, 15.119], [9.555, 1.795, 16.697], [10.45, 1.14, 18.892], [9.282, 8.669, 14.981], [0.296, 2.69, 15.6], [5.227, 6.183, 20.744], [8.782, 0.997, 20.718], [1.76, 3.04, 16.864], [3.376, 7.744, 14.652], [1.82, 0.379, 17.22], [3.774, 1.644, 15.634], [3.497, 3.551, 18.821], [10.023, 4.351, 15.813], [10.387, 10.366, 17.201], [3.597, 0.147, 16.719], [0.025, 7.314, 15.13]]}, "structure_after_r2SCAN": {"cell_angstrom": [10.5, 10.5, 30.0], "elements": "Si O O O O Si Si O O O Si O Si O O Si Si O Si Si O O O O O O O Si O O Si O O O O O O O Si O Si Si O O Si O Si O O O O Si O O O O Si O O O Si O O Si O O Si O O Si Si Si O Hf Hf O O O O O O O O Hf O Hf O O O O O Hf O Hf O Hf O O O O O Hf Hf O O Hf Hf O O O O O Hf Hf O O O O Hf Hf O O O O Hf Hf O O O O Hf Hf O O Hf Hf O Hf Hf O O O Hf O Sc Sc Te O Sc O O O O Te Te O O O O O O O O Sc Te O", "tags": "0000010110110111001010101011001011000011011001010110110111100001101001002212221211111122212121211221211122121112221111221221121112222221122122111111111111111111111111", "positions_angstrom": [[2.89, 8.423, 6.072], [7.888, 6.806, 6.421], [8.286, 2.009, 7.399], [9.665, 8.575, 5.924], [4.387, 8.602, 5.497], [9.094, 2.722, 11.636], [6.776, 9.222, 8.954], [4.213, 3.63, 9.863], [0.999, 5.012, 13.44], [8.072, 8.752, 8.09], [0.877, 8.73, 11.369], [10.295, 5.289, 11.089], [1.938, 3.24, 7.14], [7.278, 0.095, 9.699], [9.103, 6.271, 13.208], [8.941, 5.188, 10.147], [1.843, 8.073, 8.614], [3.144, 2.26, 6.66], [8.575, 7.238, 12.016], [1.388, 6.0, 6.614], [5.959, 2.08, 10.828], [4.971, 0.527, 5.907], [1.841, 8.553, 12.648], [1.742, 9.541, 5.715], [8.508, 3.64, 10.414], [8.966, 5.626, 8.609], [7.984, 6.307, 10.825], [10.078, 5.07, 12.726], [0.643, 9.047, 8.072], [0.4, 2.81, 6.835], [0.715, 1.182, 10.271], [2.182, 4.626, 6.377], [4.55, 8.279, 12.329], [9.246, 3.675, 12.946], [7.006, 9.18, 5.662], [5.868, 2.868, 6.352], [1.496, 6.551, 8.146], [10.315, 5.756, 6.317], [3.196, 7.723, 13.04], [6.147, 8.348, 10.169], [8.16, 8.385, 6.496], [6.91, 0.824, 11.103], [8.198, 1.41, 11.88], [10.125, 0.452, 6.445], [8.85, 5.644, 6.985], [2.294, 1.596, 10.229], [0.329, 9.528, 6.535], [1.818, 8.083, 10.199], [4.987, 1.571, 8.411], [0.082, 2.25, 11.292], [3.106, 6.212, 12.497], [9.874, 1.693, 7.416], [0.597, 10.242, 10.936], [6.129, 10.277, 12.032], [2.157, 7.042, 5.637], [7.282, 8.058, 12.535], [5.98, 8.687, 11.765], [2.378, 3.891, 11.561], [9.865, 8.136, 11.568], [5.635, 9.435, 7.827], [4.702, 1.822, 6.818], [6.578, 3.609, 8.713], [3.113, 8.473, 7.69], [2.541, 4.765, 12.927], [4.95, 5.877, 16.145], [1.97, 3.516, 8.724], [2.689, 3.192, 10.146], [10.328, 1.296, 8.901], [8.047, 4.34, 6.521], [5.456, 2.727, 9.459], [7.188, 3.207, 7.243], [5.518, 9.542, 6.214], [3.496, 2.812, 22.739], [-0.004, 1.341, 24.132], [1.726, 8.197, 19.182], [6.992, 2.811, 22.743], [5.241, 5.298, 24.509], [5.247, 7.74, 24.56], [5.224, 9.475, 20.951], [5.248, 10.548, 24.505], [6.902, 9.278, 18.997], [8.614, 6.709, 20.353], [0.142, 9.572, 18.844], [3.549, 10.811, 20.45], [7.102, 1.712, 18.834], [10.418, 5.627, 20.401], [-0.007, 5.339, 22.552], [-0.01, 8.062, 22.746], [0.001, 10.59, 22.548], [1.895, 1.494, 20.498], [1.749, 10.545, 24.503], [3.695, 4.097, 16.159], [3.493, 5.34, 22.553], [3.464, 5.558, 20.405], [-0.006, 2.814, 22.746], [6.91, 5.583, 20.478], [1.69, 6.697, 20.608], [3.494, 8.06, 22.749], [8.742, 5.299, 24.507], [10.481, 4.201, 18.975], [6.998, 8.058, 22.74], [1.704, 3.016, 19.159], [8.412, 7.888, 18.635], [1.737, 4.194, 20.854], [1.748, 2.487, 24.555], [3.497, 1.341, 24.13], [5.415, 2.942, 19.048], [8.74, 7.743, 24.566], [3.647, 1.61, 18.447], [2.409, 5.808, 16.336], [8.731, 4.193, 20.891], [3.5, 10.585, 22.548], [6.994, 6.592, 24.136], [8.742, 3.929, 23.034], [5.316, 4.144, 20.76], [8.784, 9.319, 17.067], [1.731, 9.439, 20.901], [0.003, 6.968, 18.697], [6.993, 1.343, 24.134], [8.744, 9.178, 23.031], [7.192, 4.284, 18.848], [1.742, 5.295, 24.508], [8.748, 10.552, 24.499], [3.472, 9.479, 18.928], [8.803, 2.87, 19.237], [1.744, 9.176, 23.031], [1.766, 8.083, 17.086], [5.223, 1.446, 20.48], [3.487, 6.917, 18.844], [5.242, 2.492, 24.562], [5.243, 3.931, 23.034], [5.247, 9.177, 23.032], [1.738, 7.737, 24.561], [6.995, 10.588, 22.551], [-0.011, 6.591, 24.137], [7.05, 10.745, 20.394], [5.453, 3.641, 17.109], [1.745, 3.929, 23.032], [3.491, 6.59, 24.139], [8.792, 9.488, 20.858], [8.742, 2.491, 24.561], [6.995, 5.336, 22.552], [10.487, 10.755, 20.482], [8.439, 6.639, 17.042], [0.209, 6.573, 16.645], [5.141, 8.165, 19.421], [3.525, 7.352, 16.497], [6.543, 6.771, 18.679], [6.719, 5.452, 17.159], [3.351, 4.152, 14.158], [9.875, 10.642, 15.128], [9.43, 2.362, 16.865], [10.512, 1.638, 18.904], [8.895, 9.076, 15.169], [0.239, 3.117, 15.749], [5.184, 6.682, 20.814], [8.771, 1.491, 20.692], [1.727, 3.366, 16.978], [3.332, 7.871, 14.628], [1.682, 0.584, 16.734], [3.793, 2.045, 15.698], [3.472, 4.12, 18.902], [10.081, 4.823, 15.846], [10.291, 10.832, 17.235], [3.525, 0.594, 16.802], [-0.212, 7.869, 15.178]]}, "run_times": ["melt and quench of 2 cells with the learned potential PET-MAD, 64 runs (166 atoms): 2,055 to 4,814 s each on 4 vCPUs (AMD EPYC, Intel Xeon).", "r²SCAN relaxation, 128 runs (166 atoms): 116 to 928 s each on 16 vCPUs (AMD EPYC, Intel Xeon).", "HSE06 single point, 4 runs (166 atoms): 445 to 542 s each on 16 vCPUs (AMD EPYC)."]}